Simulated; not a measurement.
{"formula": "Cs3MnH5", "space_group": "I4/mcm", "property": "lattice thermal conductivity", "of": {"temperature_K": 600}, "method": {"name": "the phonons' Boltzmann equation with three-phonon, four-phonon and isotope scattering but none by spins, and wave-like tunnelling between branches, on forces from r²SCAN", "program": "The DFT code, phono3py 4.13 and FourPhonon 1.3, with our own scripts for the force constants", "known_error": "In our tests near 300 K, some in PBEsol, crystals that were too anharmonic for this method or had imaginary modes came out at 0.3 to 4 times the measured value."}, "notes": ["The crystal is taken as perfectly ordered, and any mixing of its elements on one kind of site, as in a solid solution, would usually lower the conductivity, and greatly if their masses differ widely.", "The forces are those of the antiferromagnetic state that was calculated, at 0 K. Heat that the spins carry is left out, and so is their scattering of phonons. That scattering would lower the lattice's part, above all where the spins are disordered. In our test at 300 K, MnF₂, MnO and MnTe, and NiO and Fe₂O₃ with a U, came out at 0.7 to 1.4 times their measured conductivities, but Cr₂O₃ at 3.4 times.", "An element's sites are numbered in the order in which the structure lists them.", "Wavevectors q are in the reciprocal axes of the conventional cell.", "The remaining notes are on the crystal's structure and ground state.", "r²SCAN can choose the wrong magnetic order, or give one to a crystal that really has none."], "caution": "Some of these results are doubtful; see the notes after them.", "values": {"conductivity_W_per_m_K": null}, "structure": {"cell": {"a": 8.33, "c": 12.57}, "sites": [["Cs", "4a", 0, 0, 0.25], ["Cs", "8h", 0.1806, 0.6806, 0], ["Mn", "4b", 0, 0.5, 0.25], ["H", "4c", 0, 0, 0], ["H", "16l", 0.1202, 0.6202, 0.3346]], "relaxed_in": "r²SCAN", "starting_structure": "a calculated one from the Materials Project"}, "ground_state": {"method": "r²SCAN", "program": "dft", "energy_above_hull_meV_per_atom": 0, "magnetic_order": "antiferromagnetic"}, "notes_on_the_results": {"notes": ["The conductivity isn't settled, since in displacements as large as thermal motion's at 600 K the cubic forces are 43.8% of the harmonic ones, and we trust force constants of the lattice at rest only up to 30%. The fitted force constants give no imaginary phonon.", "Its phonons' widths are on average 48.4% of their frequencies, counting none as over 100%, where we trust this perturbation theory only up to 8%. Without four-phonon scattering, whose calculated rates are unsure once they are so high, the mean width would be 19.8%. The solution itself came to 0.46 W/(m K), as a mean over directions. That and the figures below may be far off, and count as no values. In our tests, crystals that were too anharmonic mostly came out at 0.4 to 0.9 times their measured conductivities, but CuI at 4 times. The force constants were fitted to the forces in 34 randomly displaced supercells, with Born charges found by perturbation theory with PBEsol+U, on the crystal as relaxed in that, with a U of 3.9 eV on Mn.", "By direction, the solution came to 0.43 W/(m K) in the plane of a and b, and 0.50 along c.", "The heat capacity is 1.49 MJ/(m³ K). In displacements as large as classical thermal motion's, the cubic forces are 44% of the harmonic ones. The strongest bonds set that figure, which says little of a loosely held atom. Over all the modes, most of which carry little heat, the phonons' widths are on average 48.4% of their frequencies, and would be 19.8% without four-phonon scattering. Four-phonon collisions make 31% of the scattering of those that carry the heat.", "Half of the heat is carried by phonons below 22 cm⁻¹, and nine tenths below 71, in a spectrum that reaches 1376 and whose widest gap runs from 687 to 1314. Half is carried by free paths of over 3.3 nm, in modes that hold 0.66% of the heat capacity. Half is carried by phonons that are faster than 1.4 km/s, and half by those that live longer than 2.2 ps. These medians follow whichever modes still carry the heat, so more scattering can raise them.", "By frequency, in steps of 100 cm⁻¹ from zero, the shares of the heat are 92, 2, 1, 0, 1 and 2%, with 3% above 600. By branch, counted from the lowest at each wavevector, the first 6 carry 21, 24, 18, 1, 6 and 1%, and the other 48 together 30%.", "These are the 8 modes with the largest shares of the heat on this mesh of 490 wavevectors, each with its number of equivalent wavevectors, its frequency, speed and lifetime, and their joint share: branch 3 at q = (0, 0, 1/5), ×2, 14 cm⁻¹, 2.6 km/s, 14 ps, 5.2%; branch 2 at q = (1/7, 0, 0), ×4, 9 cm⁻¹, 1.6 km/s, 13 ps, 4.2%; branch 3 at q = (1/7, 0, 1/5), ×8, 20 cm⁻¹, 2.5 km/s, 2.9 ps, 3.7%; branch 1 at q = (1/7, 0, 0), ×4, 9 cm⁻¹, 1.6 km/s, 12 ps, 3.5%; branch 2 at q = (1/7, 0, 1/5), ×8, 13 cm⁻¹, 1.6 km/s, 6.9 ps, 3.4%; branch 3 at q = (1/7, 0, 0), ×4, 14 cm⁻¹, 2.3 km/s, 5.0 ps, 3.3%; branch 3 at q = (1/7, 1/7, 0), ×4, 20 cm⁻¹, 2.4 km/s, 4.9 ps, 2.9%; branch 2 at q = (0, 0, 1/5), ×2, 9 cm⁻¹, 1.6 km/s, 16 ps, 2.3%. The modes nearest Γ also stand for the longer waves that the mesh misses, so their shares, and those of the lowest frequencies, depend on the mesh. The four-phonon rates are sampled at random, so the lifetime and share of a mode that is scattered mostly that way can be far off.", "It would be 21% higher without four-phonon scattering, the same with one isotope of each element, and the same by relaxation times. Tunnelling between modes gives 74% of it, or 0.34 W/(m K), which is left out of the shares of the heat above. Our own correction for the longest sound waves, which phono3py's mesh samples poorly, gives 4% of the conductivity. In grains of 100 nm, whose walls scatter every phonon, it is 0.45 W/(m K), or 98% as much. That includes 0.34 W/(m K) of tunnelling, which was calculated again with the walls' scattering added to the modes' widths. Of the heat in those grains, tunnelling aside, half is carried below 25 cm⁻¹ and nine tenths below 96, and the lowest three branches carry 60%. With tunnelling, the conductivity within such a grain is 0.43 W/(m K) along a, 0.43 along b and 0.48 along c. Tunnelling isn't calculated again for the mean values without four-phonon scattering and with one isotope of each element, but is held at 0.34 W/(m K).", "By the fitted force constants, the lowest optical mode at Γ is 25 cm⁻¹, with 94% of its kinetic energy on Cs (57% on Cs2 and 37% on Cs1); and the lowest mode of the waves that double the cell, at q = (1/2, 0, 1/2), is 27 cm⁻¹, with 92% of its kinetic energy on Cs (49% on Cs2 and 43% on Cs1). Under 40 cm⁻¹ the fit can be off by tens of cm⁻¹, and can hide a weak instability. A mode can be low because its atoms are heavy, so these shares needn't show which atom is held most loosely.", "At 600 K its phonons are strongly damped. Heat then also shifts their frequencies, which is left out, and can change the value by a third or more. The widths and the four-phonon share may be too high, and the conductivity too low, since the crystal has stiff bonds, with phonons up to 1376 cm⁻¹, and where such bonds swing, as in a molecular ion, this method can overstate four-phonon scattering. Hydrogen's zero-point motion is large, and its effect on the force constants is left out. In our test, r²SCAN gave LiH 1.5 times its measured conductivity, and NaH 3 times a pressed pellet's.", "A separate calculation of its harmonic spectrum, by frozen waves, found no imaginary mode at its own wavevectors.", "The remaining notes are on the crystal's structure and ground state.", "Without a U, the gap in r²SCAN of a compound with moments on an open d shell can be several times too narrow."]}, "run_times": {"this_property": ["Drawing of randomly displaced supercells: 3 s on 4 vCPUs (AMD EPYC).", "r²SCAN single point, 38 runs (spin-polarised): from 32 s (144 atoms, 2 k-points) to 3.1 min (180 atoms, 2×2×2 k-mesh) on 16 vCPUs (AMD EPYC), summing to 35 min.", "PBEsol+U single point (36 atoms, 18 k-points, spin-polarised): 24 s on 4 vCPUs (AMD EPYC).", "PBEsol+U single point (36 atoms, 75 k-points, spin-polarised): 10 s on 16 vCPUs (AMD EPYC).", "PBEsol+U relaxation (36 atoms, 18 k-points, spin-polarised, 5 steps): 16 s on 16 vCPUs (AMD EPYC).", "PBEsol+U single point with band energies, 2 runs (36 atoms, 75 k-points, spin-polarised): 20 s (bands at 14 k-points) and 22 s (bands at 16 k-points) on 16 vCPUs (AMD EPYC).", "PBEsol+U DFPT permittivity and Born charges with their ground state (36 atoms, 36 k-points, further k-points of its own for the field's response, spin-polarised): 43 s on 16 vCPUs (AMD EPYC).", "phono3py and FourPhonon, phonon Boltzmann transport with three-phonon scattering and randomly sampled four-phonon processes, after a fit of force constants to given forces (18 atoms, 490 three-phonon q-points): 3.9 min on 16 vCPUs (Intel Xeon).", "Together these used 11 vCPU-hours."]}}